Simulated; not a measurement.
{"formula": "Ni10Ga3Al3", "space_group": "Pm", "property": "orbital make-up of the electronic states", "method": {"name": "r²SCAN, with Löwdin's projections of the states", "program": "our DFT code", "known_error": "In our tests on 61 crystals, our DFT code and VASP agreed within 0.05 eV on a centre and 1 point on a share nine times in ten, but another choice of orbitals often changes a share by 10 to 60% of itself, and typically moves a centre by 0.1 eV, or by 0.3 for an early metal's d and 0.7 for a metal's p."}, "notes": ["Our DFT code projects the states on free atoms' orbitals, made orthogonal by Löwdin's method, and our own script averages over energy, so counts and shares are approximate.", "A shell's centre is the mean energy of the middle 80% of its filled states, over all its element's atoms, and its marks are the means around their 10% and 90% points. Its count includes its share of the bonds, so a formally empty shell has one too.", "Energies are from the Fermi level, and states are counted down to −12 eV, or −17 for Ga 4s, Ga 4p and Al 3p. A shell may have gaps between its marks, so its centre is a mean and needn't be a level. Weight in a distant band can pull a mark far out, and the centre too.", "Densities of states are of both spins, and are converged to about 5%, except beside narrow peaks and in dips. Those at the Fermi level are averaged over about 0.1 eV, so beside a steep edge they take in its tail.", "The rest of the states lies in shells that aren't named, such as most elements' outer s, or in no orbital, as between the atoms. Most metals' empty p shells aren't projected on, so their neighbours' counts and shares take in part of that weight."], "values": {"filled_shells": {"Ni 3d": {"electrons_per_atom": 8.9, "centre_eV": -2.22, "lower_mark_eV": -3.9, "upper_mark_eV": -1.0}, "Ga 4s": {"electrons_per_atom": 1.2, "centre_eV": -7.81, "lower_mark_eV": -10.7, "upper_mark_eV": -3.4}, "Ga 4p": {"electrons_per_atom": 2.5, "centre_eV": -4.61, "lower_mark_eV": -8.5, "upper_mark_eV": -1.5}, "Al 3p": {"electrons_per_atom": 2.4, "centre_eV": -4.6, "lower_mark_eV": -8.6, "upper_mark_eV": -1.7}}, "states_at_the_fermi_level_per_eV_per_atom": 0.47, "mean_states_per_eV_per_atom_in_ranges_from_the_fermi_level": {"−1.5 to 0 eV": 1.11, "−0.3 to 0 eV": 0.32, "0 to 0.3 eV": 0.58, "0 to 1.5 eV": 0.39}, "shares_at_the_fermi_level_percent": {"Ni 3d": 73, "Al 3p": 11, "Ga 4p": 9, "Ga 4s": 1, "the rest": 6}, "states_at_the_fermi_level_per_eV_per_atom_of_its_element": {"Ni 3d": 0.55, "Ga 4s": 0.035, "Ga 4p": 0.21, "Al 3p": 0.28}}, "structure": {"cell": {"a": 4.982, "b": 3.696, "c": 9.965, "beta": 96.09}, "sites": [["Ni", "1a", 0, 0, 0], ["Ni", "1a", 0.001, 0, 0.4992], ["Ni", "1a", 0.0018, 0, 0.2496], ["Ni", "1a", 0.0036, 0, 0.7486], ["Ni", "1a", 0.5014, 0, 0.7499], ["Ni", "1a", 0.5021, 0, 0.2505], ["Ni", "1b", 0.2754, 0.5, 0.3867], ["Ni", "1b", 0.2756, 0.5, 0.8866], ["Ni", "1b", 0.7272, 0.5, 0.1134], ["Ni", "1b", 0.7281, 0.5, 0.6122], ["Ga", "1a", 0.498, 0, 0.0013], ["Ga", "1a", 0.5015, 0, 0.4999], ["Ga", "1b", 0.7825, 0.5, 0.8591], ["Al", "1b", 0.2216, 0.5, 0.1405], ["Al", "1b", 0.2222, 0.5, 0.6385], ["Al", "1b", 0.7816, 0.5, 0.3598]], "relaxed_in": "r²SCAN", "starting_structure": "a calculated one from the Materials Project"}, "ground_state": {"method": "r²SCAN", "program": "our DFT code", "energy_above_hull_meV_per_atom": 1, "magnetic_order": "none"}, "notes_on_the_results": {"notes": ["Within 1.5 eV of the Fermi level the density of states, per eV and atom and averaged over about 0.1 eV, is highest (2.61) at −1.20 eV. It stays above half of that from −2.03 to −1.02 eV, which reaches beyond those 1.5 eV. Within 1.5 eV of the Fermi level it is lowest (0.24) at −0.30 eV."]}, "run_times": {"this_property": ["Our DFT code, r²SCAN single point with density of states (16 atoms, 280 k-points, 1,638-point k-mesh for the density of states): 2.1 min on 16 vCPUs (AMD EPYC)."]}}